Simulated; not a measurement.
{"formula": "VAs2", "space_group": "C2/m", "property": "electric field gradients and quadrupole couplings", "method": {"name": "r²SCAN", "program": "dft", "known_error": "In our tests on 74 crystals, 83 quadrupole couplings of various elements lay typically 10% from the measured ones, and within 25% four times in five, though small ones can be far off."}, "notes": ["The gradients are for atoms at rest. Vzz is the tensor's principal value of largest size. A coupling is the size of eQVzz/h, for the isotope's tabulated quadrupole moment Q (Stone, IAEA, INDC(NDS)-0833, 2021). A site's number counts its element's sites in the structure's order."], "caution": "Some of these results are doubtful; see the notes after them.", "structure": {"cell": {"a": 9.031, "b": 3.284, "c": 7.473, "beta": 119.94}, "sites": [["V", "4i", 0.1546, 0, 0.1946], ["As", "4i", 0.1475, 0, 0.5345], ["As", "4i", 0.4038, 0, 0.1039]], "relaxed_in": "r²SCAN", "starting_structure": "a calculated one from the Materials Project"}, "values": {"sites": {"V": {"Vzz_1e21_V_per_m2": -3.04, "asymmetry": 0.61, "isotope": "51V", "quadrupole_coupling_size_MHz": 3.82, "highest_NQR_line_MHz": 0.787}, "As1": {"Vzz_1e21_V_per_m2": -16.1, "asymmetry": 0.72, "Vzz_axis": "at 78° to its shortest bond (to As)", "isotope": "75As", "quadrupole_coupling_size_MHz": 121, "highest_NQR_line_MHz": 65.8}, "As2": {"Vzz_1e21_V_per_m2": -5.19, "asymmetry": 0.33, "Vzz_axis": "at 45° to its shortest bond (to V)", "isotope": "75As", "quadrupole_coupling_size_MHz": 39.0, "highest_NQR_line_MHz": 19.9}}}, "ground_state": {"method": "r²SCAN", "program": "dft", "energy_above_hull_meV_per_atom": 7, "magnetic_order": "none"}, "notes_on_the_results": {"notes": ["By Löwdin's projections, As1's p orbital along the axis of Vzz holds 1.30 electrons, and the two across it 1.06 each on average; As2's p orbital along the axis of Vzz holds 1.23 electrons, and the two across it 1.16 each on average. These counts move charge from anions to cations, so they compare only between sites with like neighbours, and to about 0.03 electron. They can explain a change of tens of percent in a gradient, but no smaller one.", "At V, a coarser mesh of k-points may change the gradient by up to a quarter, or by 0.04 × 10²¹ V/m² where it is small."]}, "run_times": {"this_property": ["r²SCAN single point with electric field gradients, 2 runs (6 atoms): 15 s (4,320 k-points) and 18 s (1,920 k-points) on 16 vCPUs (AMD EPYC).", "r²SCAN single point (6 atoms, 960 k-points): 17 s on 4 vCPUs (AMD EPYC).", "Together these used 9.9 vCPU-minutes."]}}